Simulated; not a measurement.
{"formula": "GdBi", "space_group": "Fm-3m", "property": "plasma frequency and Fermi velocity", "method": {"name": "r²SCAN+rVV10", "program": "The DFT code and BoltzTraP2 26.3.1", "known_error": "In our tests on 28 metals, its plasma frequencies missed the measured ones by 13% in the median and were mostly too high, most of all in the magnets Fe and FeSn, at 1.7 and 2.6 times the measured."}, "notes": ["BoltzTraP2 interpolated the bands from 169 irreducible k-points. The sums over the Fermi surface are at 300 K, without spin–orbit coupling. The plasma frequency is Drude's, unscreened. All electrons are taken to have one mean free path λ, which isn't calculated. Correlations that make electrons heavier are left out.", "These are the figures of the magnetic order that is given, and can change much with that order."], "caution": "The crystal's structure or ground state is in some doubt; see the notes after the results.", "structure": {"cell": {"a": 6.345}, "sites": [["Gd", "4a", 0, 0, 0], ["Bi", "4b", 0.5, 0.5, 0.5]], "relaxed_in": "r²SCAN+rVV10", "starting_structure": "a calculated one from the Materials Project"}, "values": {"plasma_frequency_eV": 1.81, "rms_fermi_velocity_1e5_m_per_s": 5.78, "resistivity_times_mean_free_path_1e-16_ohm_m2": 87.8}, "ground_state": {"method": "r²SCAN+rVV10", "program": "dft", "energy_above_hull_meV_per_atom": 0, "magnetic_order": "antiferromagnetic"}, "notes_on_the_results": {"notes": ["On their own k-mesh, these sums have 0.12 states per eV and atom at the Fermi level.", "The remaining notes are on the crystal's structure and ground state.", "Spin–orbit coupling takes the ground state's density of states at the Fermi level from 0.12 to 0.17 per eV per atom.", "r²SCAN+rVV10 can choose the wrong magnetic order in a metal."]}, "run_times": {"this_property": ["r²SCAN+rVV10 single point with band energies, 3 runs (4 atoms, 1,728 k-points, spin-polarised): from 6 s (bands at 88 k-points) to 16 s (bands at 320 k-points) on 16 vCPUs (AMD EPYC), summing to 29 s.", "BoltzTraP2, band interpolation and Boltzmann transport, 2 runs (4 atoms, 8 bands): 5 s (169 irreducible k-points) and 7 s (88 irreducible k-points) on 4 vCPUs (AMD EPYC).", "Together these used 8.5 vCPU-minutes."]}}